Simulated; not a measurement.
{"formula": "SrPdBi2", "space_group": "Cmcm", "property": "electric field gradients and quadrupole couplings", "method": {"name": "r²SCAN+rVV10", "program": "our DFT code", "known_error": "In our tests on 74 crystals, 83 quadrupole couplings of various elements lay typically 10% from the measured ones, and within 25% four times in five, though small ones can be far off."}, "notes": ["The gradients are for atoms at rest. Vzz is the tensor's principal value of largest size. A coupling is the size of eQVzz/h, for the isotope's tabulated quadrupole moment Q (Stone, IAEA, INDC(NDS)-0833, 2021, and for Bi arXiv:2503.19488). A site's number counts its element's sites in the structure's order. The gradients are calculated with harder PAW data than usual, which can change the gradients at elements other than Bi by about a tenth.", "Spin–orbit coupling is left out, which can move the gradients at and beside Bi. In our tests it moved some heavy elements' by next to nothing, and Bi's in Bi₂Se₃ by over half.", "The gradient at Pd is what is left of large parts that cancel. In our repeats of gradients over 0.3 × 10²¹ V/m² that passed our other checks, our DFT code's and VASP's sizes differed by over a quarter at 3 of 36 sites of Pd and 12 of 55 of Pt."], "caution": "Some of these results are doubtful; see the notes after them.", "structure": {"cell": {"a": 4.763, "b": 19.007, "c": 5.158}, "sites": [["Sr", "4c", 0, 0.1069, 0.25], ["Pd", "4c", 0, 0.3173, 0.25], ["Bi", "4c", 0, 0.4583, 0.25], ["Bi", "4c", 0, 0.7447, 0.25]], "relaxed_in": "r²SCAN+rVV10", "starting_structure": "a calculated one from the Open Quantum Materials Database"}, "values": {"sites": {"Sr": {"Vzz_1e21_V_per_m2": -0.72, "asymmetry": 0.11, "isotope": "87Sr", "quadrupole_coupling_size_MHz": 5.32, "highest_NQR_line_MHz": 0.885}, "Pd": {"Vzz_1e21_V_per_m2": -2.36, "asymmetry": 0.86, "isotope": "105Pd", "quadrupole_coupling_size_MHz": 37.6, "highest_NQR_line_MHz": 10.2}, "Bi1": {"Vzz_1e21_V_per_m2": 57.8, "asymmetry": 0.59, "Vzz_axis": "along c", "isotope": "209Bi", "quadrupole_coupling_size_MHz": 590, "highest_NQR_line_MHz": 95.5}, "Bi2": {"Vzz_1e21_V_per_m2": -40.8, "asymmetry": 0.62, "Vzz_axis": "along b", "isotope": "209Bi", "quadrupole_coupling_size_MHz": 416, "highest_NQR_line_MHz": 67.1}}}, "ground_state": {"method": "r²SCAN+rVV10", "program": "our DFT code", "energy_above_hull_meV_per_atom": 42, "magnetic_order": "none"}, "notes_on_the_results": {"notes": ["By Löwdin's projections, Bi1's p orbital along the axis of Vzz holds 0.94 electrons, and the two across it 1.26 each on average; Bi2's p orbital along the axis of Vzz holds 1.27 electrons, and the two across it 1.04 each on average. These counts move charge from anions to cations, so they compare only between sites with like neighbours, and to about 0.03 electron. In our tests such counts followed large changes of a gradient, but not always those of about 10%.", "At Sr and Pd, a coarser mesh of k-points may change the gradient by up to a quarter, or by 0.04 × 10²¹ V/m² where it is small.", "Where the asymmetry is near 1, Vzz's sign and axis say little.", "The remaining notes are on the crystal's structure and ground state.", "Another structure of this formula, one from Alexandria in space group P4/nmm, lies 9 meV per atom below the crystal."]}, "run_times": {"this_property": ["Our DFT code, r²SCAN+rVV10 single point with electric field gradients, 2 runs (8 atoms, 800 eV cutoff): 71 s (972 k-points) and 96 s (1,728 k-points) on 16 vCPUs (Intel Xeon).", "Our DFT code, r²SCAN+rVV10 single point (8 atoms, 450 k-points): 19 s on 16 vCPUs (Intel Xeon).", "Together these used 50 vCPU-minutes."]}}